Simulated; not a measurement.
{"formula": "Zr3Fe8Sn", "space_group": "R3m", "property": "relaxed structure and formation energy", "method": {"name": "r²SCAN", "program": "dft", "known_error": "On magnetic metals in our tests, it missed measured formation enthalpies by 0.08 eV per atom and volumes by 2% on average. Its competing phases and elements may have used any of our builds. Put on one zero, their energies agreed within 0.13 meV per atom in nine of ten, but about one magnetic run in fifty ended in another state."}, "notes": ["A learned potential took the relaxation's first steps, and DFT finished it. No distortion of lower symmetry was looked for, except any that an order of spins or orbitals brings, so the crystal may be unstable against one.", "The values with spin–orbit coupling rest on a further run, with no atom moved and the spins started along c. All the others leave it out.", "The hull is built from a list of measured and predicted phases of these elements, in the same method. Most of those were relaxed by a learned potential and then loosely by DFT, which in a few left the potential's cell as it was.", "In our tests the cohesive energies of 22 transition metals missed by 0.4 eV per atom on average, and a compound carries its elements' errors in proportion.", "The states at the Fermi level are averaged over about 0.1 eV.", "A label such as Zr1 counts that element's sites, in the structure's order.", "Our list of phases has no other structure of this formula, so none was compared.", "r²SCAN puts the magnetic metals Cr, Fe and Co too low in energy beside many of their compounds, so one that has been made can seem unstable, most of all where that element is among its competing phases. In our tests, the formation energies of CoSb, Co₂P, Zr₂Co, HfCo₂, FeGe, FeSi and Cr₃Si lay about 0.1 to 0.2 eV per atom above measured ones, but those of Pt's alloys with Cr or Fe (CrPt₃, FePt, FePt₃ and Fe₃Pt) lay about as far below. r²SCAN puts grey tin, the reference for Sn, about 0.1 eV per atom too far below white tin, the metal (against the real difference in Mehl et al., arXiv:2010.07168). So a metal's formation energy can be about 0.1 eV too high for each Sn atom, as our fit to measured intermetallics also finds, with a wide scatter. That changes its energy above the hull only where elemental Sn is a competing phase.", "r²SCAN can give a metal moments that are too large, or that the real one lacks, and can choose the wrong order."], "structure": {"cell": {"a": 5.005, "c": 24.569}, "sites": [["Zr", "3a", 0, 0, 0], ["Zr", "3a", 0, 0, 0.1263], ["Zr", "3a", 0, 0, 0.503], ["Fe", "3a", 0, 0, 0.3137], ["Fe", "3a", 0, 0, 0.8135], ["Fe", "9b", 0.1663, 0.8337, 0.3974], ["Fe", "9b", 0.1675, 0.8325, 0.8963], ["Sn", "3a", 0, 0, 0.6269]], "relaxed_in": "r²SCAN", "before_relaxation": {"source": "a calculated one from the Alexandria database", "space_group": "R3m", "cell": {"a": 4.964, "c": 24.328}, "sites": [["Zr", "3a", 0, 0, 0], ["Zr", "3a", 0, 0, 0.126], ["Zr", "3a", 0, 0, 0.5032], ["Fe", "3a", 0, 0, 0.3139], ["Fe", "3a", 0, 0, 0.8135], ["Fe", "9b", 0.1664, 0.8336, 0.3975], ["Fe", "9b", 0.1667, 0.8333, 0.8967], ["Sn", "3a", 0, 0, 0.6276]]}}, "values": {"formation_energy_eV_per_atom": -0.183, "energy_above_hull_meV_per_atom": 36, "cohesive_energy_eV_per_atom": 4.99, "band_gap_eV": 0.0, "states_at_fermi_level_per_eV_per_atom": 0.37, "unenhanced_sommerfeld_coefficient_mJ_per_K2_per_mol_of_atoms": 0.86, "density_g_per_cm3": 7.84, "volume_Å3_per_atom": 14.81, "magnetic_order": "ferrimagnetic", "kind_of_order_is_decided_in_this_method": true, "net_moment_μB_per_formula_unit": 16.0, "formation_energy_with_spin_orbit_eV_per_atom": -0.183, "band_gap_with_spin_orbit_eV": 0.0, "states_at_fermi_level_with_spin_orbit_per_eV_per_atom": 0.39, "dimensions_of_bonding": 3, "is_polar": true, "nearest_neighbours_Å": {"Fe–Fe": 2.49, "Zr–Fe": 2.9, "Fe–Sn": 2.93}, "neighbours": {"Zr1": "12 Fe (6 at 2.93 and 6 at 2.96 Å), 3 Sn at 3.05 Å and 1 Zr at 3.10 Å", "Zr2": "12 Fe (3 at 2.92 and 9 at 2.93 Å) and 4 Zr (3 at 3.08 and 1 at 3.10 Å)", "Zr3": "12 Fe (6 at 2.90, 3 at 2.94 and 3 at 2.97 Å), 1 Sn at 3.04 Å and 3 Zr at 3.08 Å", "Fe1": "6 Fe (3 at 2.51 and 3 at 2.52 Å), 3 Zr at 2.93 Å and 3 Sn at 2.93 Å [icosahedron]", "Fe2": "6 Fe at 2.50 Å and 6 Zr (3 at 2.93 and 3 at 2.94 Å) [icosahedron]", "Fe3": "6 Fe (3 at 2.50 and 3 at 2.51 Å), 1 Sn at 2.93 Å and 5 Zr (2 at 2.93, 2 at 2.96 and 1 at 2.97 Å) [icosahedron]", "Fe4": "6 Fe at 2.49 to 2.52 Å, 4 Zr (2 at 2.90, 1 at 2.92 and 1 at 2.93 Å) and 2 Sn at 2.96 Å [icosahedron]", "Sn": "12 Fe (6 at 2.93 and 6 at 2.96 Å) and 4 Zr (1 at 3.04 and 3 at 3.05 Å)"}, "lowest_mixture_of_other_formulas": [{"formula": "ZrFe5", "space_group": "F-43m", "share_of_atoms": 0.8, "formation_energy_eV_per_atom": -0.113, "structure_is_by_analogy": true}, {"formula": "Zr5Sn4", "space_group": "P6_3/mcm", "share_of_atoms": 0.12, "formation_energy_eV_per_atom": -0.65, "structure_is_from": "the Materials Project"}, {"formula": "Zr5Sn3", "space_group": "P6_3/mcm", "share_of_atoms": 0.08, "formation_energy_eV_per_atom": -0.633, "structure_is_from": "the Materials Project"}], "energy_above_that_mixture_meV_per_atom": 36}, "notes_on_the_results": {"notes": ["The formation energy is relative to ω-Zr (lower in r²SCAN than its usual form), ferromagnetic bcc Fe and grey Sn.", "The relaxed crystal is itself among the listed phases, one from Alexandria."]}, "run_times": {"relaxation_and_ground_state": ["The learned potential PET-OMat, first guess at the structure, which DFT may not use (12 atoms): 11 s on 4 vCPUs (AMD EPYC).", "r²SCAN single point, 2 runs (12 atoms, spin-polarised): 42 s (64 k-points) and 61 s (256 k-points, light settings) on 4 vCPUs (AMD EPYC).", "r²SCAN relaxation, 5 runs (spin-polarised): from 24 s (12 atoms, 256 k-points, 6 steps) to 69 s (12 atoms, 256 k-points, 7 steps) on 16 vCPUs (AMD EPYC), summing to 4.1 min.", "r²SCAN single point, 9 runs (12 atoms, 256 k-points, light settings): from 19 s to 69 s (spin-polarised) on 4 vCPUs (AMD EPYC), summing to 5.7 min.", "r²SCAN single point, 16 runs (spin-polarised): from 14 s (24 atoms, 128 k-points, light settings) to 75 s (24 atoms, 250 k-points) on 16 vCPUs (AMD EPYC), summing to 8.3 min.", "r²SCAN single point with band energies (12 atoms, 512 k-points, bands at 150 k-points, spin-polarised): 41 s on 16 vCPUs (AMD EPYC).", "r²SCAN single point with density of states (12 atoms, 108 k-points, 864-point k-mesh for the density of states, spin-polarised): 11 s on 16 vCPUs (AMD EPYC).", "r²SCAN+SOC single point with density of states (12 atoms, 108 k-points, 864-point k-mesh for the density of states): 54 s on 16 vCPUs (AMD EPYC).", "Together these used 4.3 vCPU-hours."]}}